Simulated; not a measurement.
{"formula": "LaOS", "space_group": "Cmce", "property": "point defect", "of": {"defect": "F on O's site"}, "method": {"name": "r²SCAN supercell at one k-point, searched from several starting structures in PBEsol, corrected for its size, and set against HSE06's band edges", "program": "VASP 6.6.1, with our DFT code for the band edges and the permittivity, and pydefect 0.10.1 for the correction", "known_error": "Twenty donors' levels were 0.15 eV from measured ones on average, but the seven deeper than 0.1 eV were 0.4 off and the worst 1.4; formation energies were 0.5 eV off for Schottky and Frenkel pairs, nearly all in halides, and a like calculation of neutral oxygen vacancies was 0.8 eV off."}, "notes": ["Charges from +1 to −1 were calculated, in a supercell of 72 atoms whose images lie 11.9 Å apart. There, at one mean-value k-point, away from Γ, VASP relaxed nine defect structures with PBEsol, and then, with r²SCAN, the best at each charge that the defect held. A relaxation stops, often at its first step in the second functional, once it is predicted to gain under 4 meV more in the first or 8 meV in the second, and that gain is counted. One that runs out of steps may have up to 50 meV left. The size correction (after Kumagai and Oba) uses a static permittivity of 12.6 to 16.8 by axis.", "The remaining notes are on the crystal's structure and ground state.", "The gap in r²SCAN is typically 20 to 30% too narrow, by our tests."], "caution": "Some of these results are doubtful; see the notes after them.", "structure": {"cell": {"a": 13.271, "b": 5.95, "c": 5.945}, "sites": [["La", "8d", 0.1612, 0, 0], ["O", "8e", 0.25, 0.2442, 0.25], ["S", "8f", 0, 0.1247, 0.625]], "relaxed_in": "r²SCAN", "starting_structure": "a measured one from the Crystallography Open Database"}, "values": {"host_band_gap_eV": 2.5, "stable_charges": [1], "further_charges_may_be_stable": true, "transition_levels": [], "formation_energy_with_fermi_level_at_valence_band_top_eV": {"+1": -0.06}, "formation_energy_with_fermi_level_in_mid_gap_eV": 1.19, "growth_for_these_energies": {"favours_the_defect": "most", "chemical_potentials_from_elements_at_0_K_eV": {"F": -4.0, "O": -2.33}, "in_equilibrium_with": ["solid LaSF from the Materials Project"]}}, "ground_state": {"method": "r²SCAN", "program": "our DFT code", "energy_above_hull_meV_per_atom": 0, "magnetic_order": "none"}, "notes_on_the_results": {"notes": ["Aligned by the mean electrostatic potential, HSE06's valence-band top lies 0.35 eV below r²SCAN's, and its conduction-band bottom 0.30 eV above r²SCAN's, whose gap is 1.85 eV with the supercell's settings. Unless it is said below, a deep level stays put while those edges move, so its depth changes by that edge's shift.", "At a charge of +1, it has 4 La at 2.51 to 2.56 Å and 4 O at 2.93 Å, where O had 4 La at 2.39 to 2.43 Å and 4 O at 2.97 Å. At a charge of −1, it has 4 La at 2.50 to 2.59 Å and 4 O at 2.90 to 2.95 Å, where O had 4 La at 2.39 to 2.43 Å and 4 O at 2.97 Å.", "The following capture's numbers are only for information, and aren't settled, since the energy of one of its two charges isn't. At a charge of −1 the defect can capture a hole from the valence-band top, which frees 1.29 eV. The atoms then move, by 3.3 amu^½ Å in mass-weighted distance, and give 0.72 eV to phonons, so the emission peaks at 0.57 eV. Of that relaxation, 0.13 eV is the correction for the cell's size, mostly for the ions' polarisation beyond it. The motion and its forces are only those within the cell. By the forces that set off that motion, the phonons' mean energy is 26 meV, and so the Huang–Rhys factor is 28. That makes the band 0.32 eV wide at half its height in the cold, and 0.47 eV at 300 K. The two states' parabolas cross 0.11 eV up, which is the classical barrier to capture without light. Any error in HSE06's gap passes into these energies. This capture is at the level (0/−1), 1.29 eV above the valence-band top and 1.21 eV below the conduction-band bottom. That isn't among the levels above, since the state at a charge of 0 misses being stable by 0.17 eV where it comes nearest. In that state, with one unpaired electron and 86% of the atoms' spin on two S, it has 4 La at 2.50 to 2.56 Å and 4 O at 2.91 to 2.94 Å, where O had 4 La at 2.39 to 2.43 Å and 4 O at 2.97 Å.", "Much of the conduction-band bottom lies on La, whose 4f levels r²SCAN misplaces, so the defect's levels are less sure than usual.", "At a charge of −1, but for the move of the conduction-band bottom to HSE06's, electrons are bound hardly more deeply than in the perfect crystal, if at all, and may lie on the host. So that charge isn't counted. Whether a charge more negative than +1 is stable isn't known, since that turns on an energy that this method can't give.", "These numbers aren't settled, and are only for information. With the Fermi level at the valence-band top, the formation energy came out at 1.56 eV at a charge of 0 and 2.85 eV at −1. Counted from the valence-band top, the runs put the level (+1/−1) at 1.46 eV.", "F₂ and O₂ are taken as no richer than at 1000 K and 1 bar, and all else is at 0 K. With the Fermi level less than 0.06 eV above the valence-band top its energy is below zero, so it would form until it had pushed the Fermi level back.", "Only the nearest neighbours are listed, so longer bonds may be left out. HSE06 often makes so wide a gap too narrow, by a few tenths of an eV or, in the widest, by over 2 eV, so levels may lie further from one edge or both than is given, and one just inside the true gap may be missed. The edges' error also passes into the formation energies of charged states, and of those with a shallow or localised carrier."]}, "run_times": {"this_property": ["Our DFT code, r²SCAN single point (12 atoms, 36 k-points): 7 s on 4 vCPUs (AMD EPYC).", "Our DFT code, HSE06 single point with band energies (12 atoms, 36 k-points, bands at 2 k-points): 71 s on 16 vCPUs (AMD EPYC).", "Our DFT code, r²SCAN single point with band energies (12 atoms, 90 k-points, bands at 4 k-points): 12 s on 4 vCPUs (AMD EPYC).", "Our DFT code, r²SCAN DFPT Γ-point phonons, permittivity and Born charges with their ground state (12 atoms, 64 k-points, further k-points of its own for the field's response): 41 s on 16 vCPUs (AMD EPYC).", "pydefect, finite-size charge corrections, 9 runs: 2 s each on 4 vCPUs, summing to 18 s.", "Its runs, timed or not, include those on the perfect crystal, and any on an element, but not those behind its hull of competing phases."]}}